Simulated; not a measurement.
{"material": "amorphous Ta₀.₇Ca₀.₃O₂.₀₅ on monolayer WS₂", "family": "amorphous insulators on monolayer channels", "design": {"channel": "WS2", "host": "Ta", "guest": "Ca", "share": 0.3, "nitrogen": 0}, "what": "one cell of amorphous Ta₀.₇Ca₀.₃O₂.₀₅", "formula": "Ca10Ta24O70", "method": "Quenched from the melt with the learned potential PET-MAD, which also gave the vibrations, and relaxed with its cell in r²SCAN (our DFT code). The gap with vibrations is from one snapshot, so its difference from the gap at rest is noisy. A gap is at Γ. It passes over one filled level for every 20 anions, and up to as many empty ones that are spread over fewer than ten atoms. The optical permittivity is from r²SCAN in VASP.", "check_against_measurements": {"summary": "This method failed its check, against 20 barriers for holes by photoemission on MoS₂ and WS₂ of one or more layers. A change of insulator was 1.31 eV off (root mean square), where 0.5 was allowed and predicting no change gives 1.28. The values were 1.0 eV off, and the worst, one each of TiO₂ and ZnO, 2.5 eV. Three changes of channel on silica were 0.95 eV off, against 0.57. Six conduction edges by internal photoemission were from 0.4 eV too low to 1.4 eV too high. These figures are from before hydrogen was tethered to the anions in the melt. The channel's gap, which the barrier for electrons subtracts, is unchecked, as are the density, the permittivity and the bonds.", "properties": {}}, "caveats": ["By our own rule, a cell is partly crystallised if its cations' strongest Bragg peak is over half a perfect crystal's. Glassy ones have 0.15 to 0.4 of it, and some lie between.", "The hybrid's gaps of these glasses can miss those of real films by about 2 eV either way. Silica's is 9.9 eV against a measured 8.9 (Afanas'ev and Stesmans, 2000)."], "quench_ps": 14.4, "partly_crystallised": false, "density_g_cm3": 6.384, "optical_permittivity_zz": 3.673, "gap_ev": {"r2scan": 4.013, "hse06": 5.062, "dielectric_dependent_pbe0": 6.032, "dielectric_dependent_pbe0_with_vibrations": 5.951}, "cations": {"Ca": {"anions_around": 6.0, "median_bond_angstrom": 2.354}, "Ta": {"anions_around": 5.708, "median_bond_angstrom": 1.971}}, "largest_force_left_ev_angstrom": 0.037, "structure_from_learned_potential": {"lattice_angstrom": [[11.487, 0.0, 0.0], [0.0, 11.487, 0.0], [0.0, 0.0, 11.487]], "sites_fractional": [["O", 0.4834, 0.8934, 0.1218], ["Ca", 0.3517, 0.5308, 0.1872], ["Ta", 0.0873, 0.0871, 0.7186], ["O", 0.6733, 0.7956, 0.2516], ["Ca", 0.0701, 0.3464, 0.4865], ["O", 0.4887, 0.306, 0.6733], ["O", 0.3025, 0.0188, 0.9761], ["Ca", 0.745, 0.144, 0.0564], ["O", 0.0328, 0.1769, 0.5901], ["O", 0.6726, 0.2674, 0.3797], ["Ta", 0.0032, 0.1921, 0.1931], ["O", 0.2635, 0.3675, 0.5457], ["O", 0.8912, 0.1816, 0.3182], ["O", 0.4277, 0.6609, 0.0576], ["O", 0.5344, 0.4487, 0.3949], ["Ta", 0.6092, 0.5703, 0.5], ["O", 0.536, 0.0673, 0.7538], ["O", 0.2943, 0.7872, 0.9129], ["Ta", 0.2232, 0.9771, 0.386], ["O", 0.9783, 0.7475, 0.2485], ["O", 0.6684, 0.0863, 0.2259], ["Ta", 0.9717, 0.9, 0.193], ["O", 0.7368, 0.5047, 0.4081], ["O", 0.1029, 0.0647, 0.9061], ["O", 0.7253, 0.2331, 0.7407], ["O", 0.3806, 0.2404, 0.88], ["O", 0.1122, 0.2379, 0.317], ["O", 0.0269, 0.9324, 0.6348], ["O", 0.2002, 0.9482, 0.7629], ["O", 0.7543, 0.5405, 0.2018], ["Ta", 0.7328, 0.8391, 0.3947], ["Ta", 0.7307, 0.8296, 0.9287], ["Ta", 0.5421, 0.7474, 0.1481], ["O", 0.9281, 0.0584, 0.123], ["O", 0.8852, 0.8154, 0.0547], ["O", 0.5695, 0.1833, 0.9701], ["O", 0.5331, 0.4039, 0.1551], ["Ta", 0.9546, 0.6799, 0.9791], ["O", 0.7921, 0.1064, 0.5336], ["Ta", 0.0908, 0.5968, 0.7491], ["O", 0.018, 0.5334, 0.8958], ["O", 0.188, 0.8253, 0.4611], ["O", 0.8218, 0.6625, 0.8935], ["O", 0.3599, 0.3434, 0.3178], ["O", 0.2355, 0.5423, 0.8059], ["Ta", 0.2322, 0.1799, 0.9455], ["Ca", 0.8762, 0.539, 0.5548], ["O", 0.3563, 0.8994, 0.3414], ["O", 0.881, 0.347, 0.5768], ["Ta", 0.7434, 0.1243, 0.3635], ["Ca", 0.6427, 0.5674, 0.8338], ["O", 0.31, 0.1106, 0.3142], ["Ta", 0.3682, 0.448, 0.454], ["Ta", 0.8863, 0.6025, 0.2826], ["O", 0.2841, 0.5582, 0.3782], ["Ta", 0.2313, 0.8619, 0.6194], ["O", 0.9718, 0.5011, 0.3665], ["O", 0.158, 0.3334, 0.9503], ["Ta", 0.6673, 0.4052, 0.2654], ["Ta", 0.3442, 0.6219, 0.9189], ["O", 0.3564, 0.2319, 0.0929], ["O", 0.1986, 0.198, 0.7684], ["O", 0.9428, 0.6833, 0.6803], ["O", 0.0633, 0.7609, 0.8835], ["Ta", 0.5654, 0.2249, 0.7841], ["Ca", 0.3811, 0.728, 0.4306], ["O", 0.6224, 0.824, 0.8113], ["O", 0.1988, 0.5807, 0.0391], ["Ca", 0.4977, 0.9891, 0.9366], ["O", 0.9768, 0.3252, 0.11], ["O", 0.2211, 0.027, 0.545], ["Ta", 0.2617, 0.2477, 0.2324], ["Ca", 0.4908, 0.019, 0.2697], ["O", 0.6887, 0.5537, 0.6378], ["Ca", 0.5771, 0.9106, 0.6362], ["Ta", 0.9008, 0.8399, 0.6754], ["Ta", 0.8585, 0.2044, 0.6414], ["O", 0.8506, 0.9352, 0.3189], ["O", 0.6889, 0.9669, 0.9942], ["O", 0.106, 0.8846, 0.0802], ["O", 0.087, 0.9799, 0.2896], ["Ta", 0.0976, 0.4534, 0.0503], ["O", 0.3793, 0.4554, 0.9796], ["O", 0.0627, 0.4878, 0.6402], ["Ta", 0.483, 0.3324, 0.0099], ["O", 0.4611, 0.6187, 0.8169], ["O", 0.1914, 0.4013, 0.175], ["O", 0.5827, 0.3835, 0.8874], ["O", 0.8384, 0.7036, 0.4112], ["Ca", 0.3102, 0.3657, 0.7373], ["O", 0.6499, 0.7143, 0.023], ["O", 0.6374, 0.9785, 0.4238], ["O", 0.1534, 0.1632, 0.111], ["O", 0.9364, 0.1245, 0.7736], ["O", 0.6044, 0.7342, 0.4739], ["O", 0.1769, 0.7174, 0.6709], ["O", 0.971, 0.5715, 0.1122], ["Ta", 0.1826, 0.9059, 0.9378], ["O", 0.7426, 0.3097, 0.1674], ["O", 0.3878, 0.8419, 0.6062], ["O", 0.4795, 0.6643, 0.2736], ["O", 0.4465, 0.563, 0.5537], ["O", 0.776, 0.8595, 0.5756], ["O", 0.8539, 0.8895, 0.8186]]}, "structure_after_r2scan": {"lattice_angstrom": [[11.703, -0.079, 0.071], [-0.079, 11.346, 0.027], [0.071, 0.027, 11.486]], "sites_fractional": [["O", 0.4814, 0.9023, 0.1215], ["Ca", 0.3403, 0.5387, 0.1834], ["Ta", 0.0784, 0.0902, 0.7306], ["O", 0.6568, 0.8066, 0.2557], ["Ca", 0.0693, 0.3455, 0.4873], ["O", 0.4914, 0.3043, 0.6656], ["O", 0.3002, 0.021, 0.9698], ["Ca", 0.7467, 0.1465, 0.0594], ["O", 0.032, 0.1828, 0.6026], ["O", 0.6659, 0.2593, 0.3858], ["Ta", 0.0038, 0.1906, 0.1954], ["O", 0.2627, 0.3572, 0.5401], ["O", 0.8931, 0.1803, 0.3228], ["O", 0.4211, 0.6728, 0.0518], ["O", 0.5289, 0.4437, 0.3931], ["Ta", 0.6047, 0.5576, 0.5104], ["O", 0.5394, 0.0686, 0.7591], ["O", 0.2895, 0.7871, 0.9041], ["Ta", 0.2302, 0.9702, 0.3781], ["O", 0.9921, 0.7436, 0.2503], ["O", 0.68, 0.079, 0.2312], ["Ta", 0.976, 0.8978, 0.1944], ["O", 0.7267, 0.4875, 0.4239], ["O", 0.0999, 0.0648, 0.9108], ["O", 0.7228, 0.2386, 0.7435], ["O", 0.3841, 0.2428, 0.8751], ["O", 0.1143, 0.2354, 0.317], ["O", 0.0234, 0.9427, 0.6369], ["O", 0.1956, 0.9538, 0.7596], ["O", 0.7572, 0.5405, 0.2153], ["Ta", 0.7313, 0.8319, 0.3938], ["Ta", 0.7315, 0.8305, 0.9303], ["Ta", 0.5342, 0.7526, 0.1462], ["O", 0.9302, 0.0567, 0.1255], ["O", 0.8857, 0.8132, 0.0591], ["O", 0.5691, 0.1884, 0.977], ["O", 0.5395, 0.4027, 0.153], ["Ta", 0.954, 0.6812, 0.9744], ["O", 0.7992, 0.1055, 0.5409], ["Ta", 0.0937, 0.5987, 0.7432], ["O", 0.0181, 0.5371, 0.8909], ["O", 0.1949, 0.822, 0.4614], ["O", 0.8205, 0.6636, 0.8956], ["O", 0.3567, 0.3475, 0.3055], ["O", 0.2346, 0.5422, 0.8008], ["Ta", 0.2346, 0.1816, 0.9431], ["Ca", 0.8717, 0.5404, 0.5537], ["O", 0.3644, 0.895, 0.3403], ["O", 0.8824, 0.3494, 0.5805], ["Ta", 0.7464, 0.1225, 0.3705], ["Ca", 0.6383, 0.5779, 0.8359], ["O", 0.3141, 0.1071, 0.3022], ["Ta", 0.3643, 0.4429, 0.4482], ["Ta", 0.8984, 0.599, 0.2753], ["O", 0.2822, 0.5583, 0.3807], ["Ta", 0.2383, 0.8703, 0.6175], ["O", 0.9704, 0.4959, 0.3672], ["O", 0.1594, 0.3359, 0.9474], ["Ta", 0.6655, 0.4037, 0.2728], ["Ta", 0.3421, 0.6222, 0.9137], ["O", 0.3495, 0.2374, 0.0843], ["O", 0.2005, 0.1967, 0.771], ["O", 0.9461, 0.6848, 0.6787], ["O", 0.0594, 0.7689, 0.8791], ["Ta", 0.5634, 0.2311, 0.7826], ["Ca", 0.3857, 0.7243, 0.4356], ["O", 0.6304, 0.8137, 0.8107], ["O", 0.1964, 0.5836, 0.0341], ["Ca", 0.4958, 0.998, 0.9433], ["O", 0.9766, 0.3229, 0.1091], ["O", 0.2328, 0.0286, 0.5315], ["Ta", 0.2582, 0.2451, 0.2285], ["Ca", 0.5016, 0.0173, 0.2773], ["O", 0.6859, 0.5513, 0.6463], ["Ca", 0.5817, 0.9111, 0.6407], ["Ta", 0.9018, 0.8416, 0.6738], ["Ta", 0.8576, 0.2076, 0.6496], ["O", 0.8539, 0.9223, 0.3178], ["O", 0.6886, 0.9706, 0.9899], ["O", 0.1073, 0.8808, 0.0783], ["O", 0.0909, 0.9775, 0.2872], ["Ta", 0.0979, 0.4527, 0.0467], ["O", 0.3804, 0.4608, 0.982], ["O", 0.0657, 0.492, 0.6326], ["Ta", 0.4826, 0.3355, 0.0114], ["O", 0.4579, 0.6197, 0.8115], ["O", 0.1864, 0.4028, 0.1721], ["O", 0.576, 0.3882, 0.8826], ["O", 0.8327, 0.6943, 0.3984], ["Ca", 0.3139, 0.3651, 0.7294], ["O", 0.6483, 0.7163, 0.0285], ["O", 0.6449, 0.9766, 0.4337], ["O", 0.1523, 0.1645, 0.1092], ["O", 0.9308, 0.1321, 0.7863], ["O", 0.6064, 0.7217, 0.4747], ["O", 0.1777, 0.7246, 0.6699], ["O", 0.9703, 0.5701, 0.1077], ["Ta", 0.1801, 0.9049, 0.9344], ["O", 0.7431, 0.3082, 0.1776], ["O", 0.3915, 0.847, 0.609], ["O", 0.4718, 0.6648, 0.2691], ["O", 0.4411, 0.5515, 0.5566], ["O", 0.7802, 0.8501, 0.5732], ["O", 0.8528, 0.8893, 0.8176]]}, "run_times": ["r²SCAN and HSE06 on the channel in our DFT code, 2 runs (3 to 12 atoms): 22 to 28 s each on 16 vCPUs (AMD EPYC, Intel Xeon).", "melt, quench and vibrations of the glass with PET-MAD, 6 runs (104 atoms): 1,608 to 1,800 s each on 4 vCPUs (AMD EPYC).", "r²SCAN relaxation of the glass in our DFT code, 6 runs (104 atoms): 127 to 1,175 s each on 16 vCPUs (AMD EPYC, Intel Xeon).", "levels of the glass in our DFT code, once with HSE06 and twice with dielectric-dependent PBE0, 6 runs (104 atoms): 307 to 960 s each on 16 vCPUs (AMD EPYC, Intel Xeon).", "melt and quench of the film with PET-MAD, 16 runs (125 atoms): 1,939 to 2,838 s each on 4 vCPUs (AMD EPYC).", "relaxation of the sheet on the film with PET-MAD and D3, 16 runs (161 atoms): 454 to 661 s each on 4 vCPUs (AMD EPYC).", "r²SCAN+rVV10 relaxation of the stack in our DFT code, 16 runs (161 atoms): 71 to 257 s each on 16 vCPUs (AMD EPYC, Intel Xeon)."]}